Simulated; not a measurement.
{"formula": "Cd2BeO3", "space_group": "Cmc2_1", "property": "point defect", "of": {"defect": "interstitial Be"}, "method": {"name": "r²SCAN supercell at one k-point, searched from several starting structures in PBEsol, relaxed in VASP, given its energies by single points in our DFT code, corrected for its size, and set against HSE06's band edges", "program": "VASP 6.6.1 for the supercells' structures, with our DFT code for their energies, our DFT code for the band edges and the permittivity, and pydefect 0.10.1 for the correction", "known_error": "This sort of defect wasn't checked systematically, but donors' levels deeper than 0.1 eV were 0.4 eV from measured ones on average, and anion vacancies' 0.6 eV; formation energies were 0.5 eV off for Schottky and Frenkel pairs, nearly all in halides, and a like calculation of neutral oxygen vacancies was 0.8 eV off. All those tests but the oxygen vacancies' had VASP's energies for the supercells, and not our DFT code's. The cells weren't relaxed again in our DFT code, which would usually change the energies only slightly."}, "notes": ["Charges from +2 to 0 were calculated, in a supercell of 72 atoms whose images lie 9.9 Å apart. There, at one mean-value k-point, away from Γ, VASP relaxed six defect structures with PBEsol, and then, with r²SCAN, the best at each charge that the defect held. A relaxation stops, often at its first step in the second functional, once it is predicted to gain under 4 meV more in the first or 8 meV in the second, and that gain is counted. One that runs out of steps may have up to 50 meV left. The size correction (after Kumagai and Oba) uses a static permittivity of 9.6 to 14.1 by axis.", "Only its likeliest places were calculated, so a lower one may have been missed. Only the nearest neighbours are listed, so longer bonds may be left out.", "The remaining notes are on the crystal's structure and ground state.", "The gap of an oxide of Zn, Cd, In or tetravalent Sn in r²SCAN is often half the real one."], "caution": "Some of these results are doubtful; see the notes after them.", "structure": {"cell": {"a": 10.066, "b": 5.78, "c": 4.972}, "sites": [["Cd", "8b", 0.1554, 0.186, 0], ["Be", "4a", 0, 0.3484, 0.4795], ["O", "4a", 0, 0.4127, 0.1562], ["O", "8b", 0.1367, 0.1936, 0.5453]], "relaxed_in": "r²SCAN", "starting_structure": "a calculated one from the Alexandria database"}, "values": {"host_band_gap_eV": 2.15, "stable_charges": [2, 1, 0], "further_charges_may_be_stable": true, "transition_levels": [{"charges": "+2/+1", "above_valence_band_eV": 2.03, "below_conduction_band_eV": 0.12, "kind": "shallow donor"}, {"charges": "+1/0", "above_valence_band_eV": 2.12, "below_conduction_band_eV": 0.03, "kind": "shallow donor"}], "formation_energy_with_fermi_level_at_valence_band_top_eV": {"+2": -1.7, "+1": 0.32, "0": 2.44}, "formation_energy_with_fermi_level_in_mid_gap_eV": 0.44, "growth_for_these_energies": {"favours_the_defect": "most", "chemical_potentials_from_elements_at_0_K_eV": {"Be": -3.44}, "in_equilibrium_with": ["the phases into which the crystal would decompose, in its place", "elemental Cd", "solid BeO from the Materials Project", "solid CdO from the Materials Project"]}, "opposite_growth": {"chemical_potentials_from_elements_at_0_K_eV": {"Be": -4.86}, "in_equilibrium_with": ["the phases into which the crystal would decompose, in its place", "O₂ gas at 1000 K and 1 bar", "solid BeO from the Materials Project"], "adds_to_formation_energy_eV": 1.41}}, "ground_state": {"method": "r²SCAN", "program": "our DFT code", "energy_above_hull_meV_per_atom": 82, "magnetic_order": "none"}, "notes_on_the_results": {"notes": ["Aligned by the mean electrostatic potential, HSE06's valence-band top lies 0.73 eV below r²SCAN's, and its conduction-band bottom 0.23 eV above r²SCAN's, whose gap is 1.19 eV with the supercell's settings. Unless it is said below, a deep level stays put while those edges move, so its depth changes by that edge's shift.", "The formation energies and levels are from single points in our DFT code with r²SCAN, at the same k-point, on the structures that VASP relaxed: the perfect cell's and the defect's at a charge of +2. The elements' energies are our DFT code's too, as the chemical potentials are. The structures, the spins, the orbitals that decide which states count and the band masses are VASP's. So are r²SCAN's own gap and band edges above.", "The level (+2/+1) is shallow: no deeper state of its electron was found by a search that began in PBEsol, and a hydrogen-like model with a calculated band mass of 0.26 free-electron masses binds it by roughly 0.12 eV. The level (+1/0) is shallow: no deeper state of its electron was found by a search that began in PBEsol, and a hydrogen-like model with a calculated band mass of 0.26 free-electron masses binds it by roughly 0.03 eV.", "At a charge of +2, it has 4 O at 1.58 to 1.73 Å and 1 Be at 1.83 Å.", "These energies put the crystal 82 meV per atom above its competing phases of other formulas, so it is taken as level with them, which narrows the chemical potentials' range or fixes them. From its element at 0 K, whatever else that would form, it costs 3.44 eV less.", "No run was made at a negative charge, since the search stops where PBEsol shows no level of the defect's own for more electrons, so such a state isn't ruled out.", "O₂ is taken as no richer than at 1000 K and 1 bar, and all else is at 0 K. With the Fermi level less than 0.85 eV above the valence-band top its energy is below zero, so it would form until it had pushed the Fermi level back. No growth is in equilibrium with so unstable a crystal. Its own atoms' chemical potentials are on average 0.08 eV higher than those that are used, and one element's may be many times that, which would shift the formation energies, but not the levels."]}, "run_times": {"this_property": ["Our DFT code, r²SCAN single point (12 atoms, 72 k-points): 12 s on 4 vCPUs (Intel Xeon Platinum 8259CL).", "Our DFT code, HSE06 single point with band energies (12 atoms, 150 k-points, bands at 3 k-points): 47 s on 16 vCPUs (AMD EPYC).", "Our DFT code, r²SCAN single point with band energies (12 atoms, 150 k-points, bands at 4 k-points): 7 s on 4 vCPUs (AMD EPYC 9R45).", "Our DFT code, r²SCAN DFPT Γ-point phonons, permittivity and Born charges with their ground state (12 atoms, 160 k-points, further k-points of its own for the field's response): 1.7 min on 16 vCPUs (AMD EPYC).", "pydefect, finite-size charge corrections, 5 runs: 2 to 3 s each on 4 vCPUs, summing to 12 s.", "Our DFT code, r²SCAN single point, 2 runs (1 k-point): 21 s (72 atoms) and 56 s (73 atoms, charged cell) on 4 vCPUs (Intel Xeon).", "Its runs, timed or not, include those on the perfect crystal, and any on an element, but not those behind its hull of competing phases."]}}